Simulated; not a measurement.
{"formula": "Ti2Fe3Si", "space_group": "P6_3/mmc", "property": "optical response and colour of a metal", "method": {"name": "r²SCAN", "program": "dft", "known_error": "In our tests on 21 metals, its reflectance near 633 nm missed the measured one by 4 percentage points in the median, but by 19 to 28 in copper, TiN and AuAl₂, and in an earlier test by 38 in VN."}, "notes": ["The spectrum is that of independent particles, without local fields or spin–orbit coupling. The free electrons' damping isn't calculated, but taken as 0.1 eV. The transitions between bands are smeared by 0.1 eV, and their lifetimes, which would smooth peaks and dips, are left out.", "A reflectance is a flat surface's at normal incidence, and the colour is that of its mirror reflection in daylight. They and ε are means over polarisations. The film is free-standing and has that mean ε, and the sunlight is AM1.5G. The sphere is far smaller than the wavelength, and a value for a range is a mean over photon energy.", "These are the figures of the magnetic order that is given, and can change much with that order. The plasma energy and colour can be far off if the moments are false.", "The lowest plasmon is taken as the first energy at which ε₁ rises through zero with an ε₂ under 2, or under 5 if that zero is sharp. The strongest peak of energy loss can lie far higher. Over 8 eV ε₁ often grazes zero, so the plasmon can be many eV wide, and another zero could have counted. Its energy hasn't been tested against measurement.", "The remaining notes are on the crystal's structure and ground state.", "r²SCAN can give a metal moments that are too large, or that the real one lacks, and can choose the wrong order."], "structure": {"cell": {"a": 4.785, "c": 7.809}, "sites": [["Ti", "4f", "1/3", "2/3", 0.0626], ["Fe", "6h", 0.8298, 0.6596, 0.25], ["Si", "2a", 0, 0, 0]], "relaxed_in": "r²SCAN", "starting_structure": "a calculated one from the Alexandria database"}, "values": {"unscreened_plasma_energy_of_free_electrons_eV": 2.72, "least_unscreened_plasma_energy_over_polarisations_eV": 2.17, "polarisation_of_plasmon_and_onset": "along c", "lowest_plasmon_eV": 19.08, "interband_onset_eV": null, "reflectance_percent": {"450 nm": 54, "550 nm": 59, "633 nm": 58, "650 nm": 58}, "permittivity_at_633_nm": {"ε1": 1.6, "ε2": 28}, "interband_ε2": {"0.5 eV": 84, "0.75 eV": 51, "1 eV": 46, "1.25 eV": 40, "1.5 eV": 33, "2 eV": 28, "3 eV": 18, "5 eV": 7.2}, "colour_CIELAB": {"L*": 81, "a*": -1, "b*": 4, "C*": 4}, "sunlight_absorbed_by_an_opaque_piece_percent": 39, "daylight_through_a_10_nm_film_percent": 17, "width_of_hyperbolic_range_eV": 0.0, "absorption_of_a_small_sphere_in_water_um2_per_um3": {"400 to 700 nm": 12, "700 to 1350 nm": 3.7}, "mean_interband_ε2_from_800_to_2500_nm": 48}, "ground_state": {"method": "r²SCAN", "program": "dft", "energy_above_hull_meV_per_atom": 0, "magnetic_order": "ferrimagnetic"}, "notes_on_the_results": {"notes": ["The free electrons' plasma energy is 2.72 eV (2.2 across c and 3.6 along c). The plasmon is given for light polarised along c, where the crystal conducts best. That polarisation's ε₁ first rises through zero at 1.96 eV, but with an ε₂ of 20 that is too damped to count as a plasmon. The lowest zero that is sharp, or has little loss, is the plasmon at 19.08 eV.", "For light polarised along c, the ε₂ of the transitions between bands is already over 1 at 0.3 eV, the lowest energy that is looked at, so no onset is given. A clear window, in which it stays under 1 just above the plasmon, is looked for only where the plasmon lies under 5 eV.", "At 633 nm, depending on the polarisation, it reflects 60% across c and 54% along c, a contrast of 6 points.", "The absorption of a small sphere of it in water has no strong, clear peak between 0.5 and 5 eV, but rises to 73 μm² per μm³ by 5 eV. The sphere's plasmon needs ε₁ near −3.5 and a small ε₂.", "From 0.3 eV, the lowest energy that is looked at, to 1.96 eV, ε₁ is negative for one polarisation and positive for another, and that is the widest of several such stretches. But to count as hyperbolic it has to be larger in size than ε₂ in both, and no such range is 0.05 eV wide. Within that stretch it comes nearest at 0.67 eV, where ε is 15 + 52i across c and −21 + 74i along c."]}, "run_times": {"this_property": ["r²SCAN single point with independent-particle optics (12 atoms, 847 k-points, 184 bands, k·p interpolation between the k-points, spin-polarised): 95 s on 16 vCPUs (AMD EPYC)."]}}